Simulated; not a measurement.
{"formula": "Ag2ThBr8", "space_group": "C2/m", "property": "refractive index and optical absorption", "method": {"name": "r²SCAN+rVV10 by independent particles, moved to HSE06's gap, without excitons, local fields, phonons or spin–orbit coupling", "program": "dft", "known_error": "In our tests on 54 crystals with direct gaps over 1.2 eV, it missed the refractive index measured below the gap by 3% on average, while Abbe numbers were about a quarter too high, and absorption near the edge was often only half the measured."}, "notes": ["Local fields would lower the index and the absorption most for light polarised perpendicular to its layers. In our tests on four layered semiconductors, that index less the one within the layers was 0.2 to 0.6 too high, so a large birefringence may be half the real one, and a small one many times too small or of the wrong sign.", "The onsets share the error of HSE06's gap. In our tests on 80 compounds of Cu or Ag, HSE06 missed the measured gap by 0.35 eV on average, and was usually too narrow.", "Coordinates of k are in the reciprocal axes of the conventional cell.", "The remaining notes are on the crystal's structure and ground state.", "The gap of a halide in r²SCAN+rVV10 is typically 25 to 35% too narrow, by our tests."], "values": {"refractive_index_at_long_wavelengths": 2.0, "electronic_permittivity": 3.98, "refractive_index_at_589_nm": 2.11, "refractive_index_at_589_nm_by_polarisation": {"along b": 1.91, "at 23° from a": 1.98, "at 45° from c": 2.41}, "birefringence_at_long_wavelengths": 0.347, "birefringence_at_589_nm": 0.498, "abbe_number": null, "onset_of_direct_absorption_at_1_per_μm_eV": 2.72, "onset_above_band_gap_eV": 0.0, "onset_of_direct_absorption_at_10_per_μm_eV": 2.97, "direct_absorption_at_589_nm_per_μm": 0, "efficiency_of_an_ideal_solar_cell_0.5_μm_thick_by_direct_absorption_percent": 8.4}, "structure": {"cell": {"a": 10.885, "b": 10.73, "c": 6.936, "beta": 111.57}, "sites": [["Ag", "4i", 0.1457, 0, 0.604], ["Th", "2a", 0, 0, 0], ["Br", "4i", 0.2568, 0, 0.3273], ["Br", "4i", 0.4276, 0, 0.826], ["Br", "8j", 0.0848, 0.1918, 0.7952]], "relaxed_in": "r²SCAN+rVV10", "starting_structure": "a calculated one from the Alexandria database"}, "ground_state": {"method": "r²SCAN+rVV10", "program": "dft", "energy_above_hull_meV_per_atom": 84, "magnetic_order": "none"}, "notes_on_the_results": {"notes": ["Every transition is moved up by 0.90 eV, which makes the least direct gap 2.72 eV, as in HSE06. That is also its band gap.", "The transition across r²SCAN+rVV10's least direct gap, at the zone-boundary point k = (0.5, 0.5, 0), is weak: its Kane energy 2|p|²/m is 0.29 eV, as a mean over polarisations. The first transition at that point whose mean Kane energy is 1 eV or more lies 1.29 eV higher.", "Some polarisation reaches 1 per μm at 2.72 eV, and each has done so by 3.40 eV. But they don't all reach it at once until 3.68 eV.", "Up to 10 eV, the mean ε₂, smoothed by 0.1 eV, has 5 peaks, of which the lowest in energy and the most prominent are 1.5 at 3.0 eV, 3.1 at 4.1 eV, 3.9 at 6.2 eV and 4.9 at 9.4 eV.", "The mean index rises by 0.1448 from 656 to 486 nm, for an Abbe number of 7.7, which doesn't count, since the crystal absorbs at or near those wavelengths.", "Sunlight (AM1.5G) offers 3.8 mA/cm² above the band gap of 2.72 eV, of which a film 500 nm thick on a mirror, with no reflection at its front, absorbs 3.8. With only the radiative loss of a perfect absorber with that gap, a film's efficiency would be 8.4%."]}, "run_times": {"this_property": ["HSE06 single point with band energies (11 atoms, 36 k-points, bands at 5 k-points): 37 s on 16 vCPUs (Intel Xeon).", "r²SCAN+rVV10 single point with independent-particle optics (11 atoms, 48 k-points, 24-point k-mesh for the optics, 130 bands, k·p interpolation between the k-points): 1.9 min on 4 vCPUs (Intel Xeon).", "r²SCAN+rVV10 single point with independent-particle optics (11 atoms, 48 k-points, 1 k-point for the optics, 35 empty bands): 36 s on 4 vCPUs (Intel Xeon).", "Together these used 20 vCPU-minutes."]}}